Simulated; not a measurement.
{"formula": "Ir2VSi", "space_group": "P4/mmm", "property": "Mössbauer parameters", "of": {"nucleus": "193Ir"}, "method": {"name": "r²SCAN", "program": "dft", "known_error": "These runs use the DFT code's usual PAW data, as the ground state did."}, "notes": ["The hyperfine field rests on the calculated magnetic order, leaves out its orbital and dipolar parts, which can be as large, and isn't given as a value. It has hardly been tested at this nucleus, and may be several times off.", "Spin–orbit coupling is left out, which can move the gradients at and beside Ir. In our tests it moved some heavy elements' by next to nothing, and Bi's in Bi₂Se₃ by over half.", "The gradients are those of the magnetic state, whose order, uneven filling of the orbitals or slight distortion can give a site a gradient or an asymmetry that the structure's symmetry forbids.", "Where the asymmetry is near 1, the signs and Vzz's axis say little.", "The line was fitted to shifts from −2.26 to +0.26 mm/s, so one outside that range may be further off.", "The remaining notes are on the crystal's structure and ground state.", "r²SCAN can give a metal moments that are too large, or that the real one lacks, and can choose the wrong order."], "caution": "The crystal's structure or ground state is in some doubt; see the notes after the results.", "values": {"sites": {"Ir": {"isomer_shift_mm_per_s": 0.29, "quadrupole_splitting_mm_per_s": -0.4, "Vzz_1e21_V_per_m2": -2.34, "asymmetry": 0.82, "Vzz_axis": "at right angles to c", "contact_hyperfine_field_T": null}}}, "structure": {"cell": {"a": 2.814, "c": 6.806}, "sites": [["Ir", "2g", 0, 0, 0.2823], ["V", "1c", 0.5, 0.5, 0], ["Si", "1d", 0.5, 0.5, 0.5]], "relaxed_in": "r²SCAN", "starting_structure": "a calculated one from the Alexandria database"}, "ground_state": {"method": "r²SCAN", "program": "dft", "energy_above_hull_meV_per_atom": 74, "magnetic_order": "antiferromagnetic"}, "notes_on_the_results": {"notes": ["The parameters are for atoms at rest. Velocities are for the γ ray of 73 keV. The splitting has the sign of eQVzz, for the ground level's tabulated quadrupole moment Q of +751 mb (Stone, IAEA, INDC(NDS)-0833, 2021).", "At Ir, a coarser mesh of k-points changes the quadrupole splitting by 0.02 mm/s.", "At Ir the calculation gives a contact hyperfine field of zero.", "By Löwdin's projections in the DFT code, Ir's d orbitals hold 8.08 electrons, and dxy + dx²−y² − (dxz + dyz)/2 − dz² is +0.03, with z along the axis of Vzz. These counts move charge from anions to cations, so they compare only between sites with like neighbours, and to about 0.03 electron. A positive imbalance makes Vzz more positive, but uneven p orbitals, which aren't counted, often outweigh it.", "The isomer shift is against Ir metal, from the density at the nucleus by a straight line that is fitted to the measured shifts of 7 sites. So few sites make the known error itself unsure, and five of them are complex ions, which we calculated in salts of our own choice.", "The remaining notes are on the crystal's structure and ground state.", "In its magnetic order, a distortion strains the crystal by up to 0.2%, which is averaged out in the structure that is given."]}, "run_times": {"this_property": ["r²SCAN single point with electric field gradients (8 atoms, 3,672 k-points, spin-polarised): 1.9 min on 16 vCPUs (Intel Xeon).", "r²SCAN single point with electric field gradients on a coarser k-mesh as a check (8 atoms, 1,650 k-points, spin-polarised): 4.3 min on 4 vCPUs (Intel Xeon).", "r²SCAN single point (8 atoms, 840 k-points, spin-polarised): 35 s on 16 vCPUs (Intel Xeon).", "Together these used 56 vCPU-minutes."]}}